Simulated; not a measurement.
{"property": "energy of a planar fault", "host": "SiC", "host_structure": "zinc-blende", "fault": "coherent twin boundary on (1 1 1)", "condition": "+3% of normal strain", "series": ["The coherent twin boundary on (1 1 1) in zinc-blende SiC, by normal strain"], "definition": "The energy is the excess over the perfect crystal, for each unit of the fault's area. The twin is a rotated one, which keeps the crystal's polarity. A negative energy means that the faulted crystal lies below the perfect one. The strain lies along the normal, with the plane's lattice held. Every functional's energy is at r²SCAN's constant normal stress, and counts the work done against that, which is most of the strain's effect, so their agreement on it says little.", "method": "r²SCAN, with plane waves and PAW, in a periodic cell of 56 atoms with no vacuum, and two boundaries in its 73 Å. The stacking defines the structure, so none was searched for. The atoms and the cell relaxed along the normal, keeping the threefold symmetry. The plane waves faded out smoothly about a cutoff of 390 eV, with Gaussian smearing of 0.01 eV, and energies are taken to zero width. It was relaxed on 9×9×1 k-points, and its energy is on 15×15×1. The DFT code's search for lower electronic states ran on each final structure, and included magnetic ones. HSE06, PBEsol and LDA repeated it as single points on r²SCAN's structures, at 390, 390 and 390 eV. The structures were scaled by 1.000 for PBEsol and 0.994 for LDA, which brings the pure host to that functional's own volume. HSE06 took the coarser mesh, and its energies add r²SCAN's change from that to the finer one. TASK gave band edges alone. There is no spin–orbit coupling, and no vibration or temperature. Neighbours are listed out to 2.30 Å, or to 1.22 times the nearest one's distance if that is more.", "known_errors": "Against measured intrinsic, I2 and single Shockley faults in 20 semiconductors, the median error was 10% (6 mJ/m²) in r²SCAN, 11% in HSE06, 18% in PBEsol and 29% in LDA. r²SCAN missed by a factor of 1.7 to 4.6 in ZnO, where it was low, and in GaN, InN, BeO, ZnS and ZnSe, where it was high. Other stackings' energies weren't checked. Cells half as long again moved 14 faults' energies by 1.2 mJ/m² (0.5%) on average, and at most by 9 (2.5%). The effect of strain or of carriers hasn't been checked against measurements.", "fault_energy_mJ_per_m2": {"r2SCAN": -14.1, "HSE06": -16.5, "PBEsol": -24.6, "LDA": -24.2}, "agreement": "The methods agree on the sign. They span 10.5, or 53% of their mean size.", "band_edges": {"about": "These are one-electron levels of the repeated cell, with no exciton. Each shift is from the perfect crystal's edge, aligned by the atoms' potentials midway between faults, and a narrowing over the gap means that the bands overlap. r²SCAN looked for the edges at the crystal's valleys and along lines of the plane's zone, and the other functionals took its best k-points, which are in the cell's first two reciprocal vectors. A share is a level's within 4 Å of a fault's middle, where 21% of the atoms lie. A level that the fault binds weakly or repels depends on the faults' spacing, and on the field that their steps of potential leave between them. A shift away from the gap comes from the repetition, and a lone fault has none. Against 12 measured falls of an exciton's energy at stacking faults, HSE06's narrowing had a median error of 23% (0.03 eV). It was within 15% for six of seven faults in 4H-SiC and 78% too large for the (4,1) fault, and 31 to 52% too small in GaN, ZnO and GaAs. Other boundaries' levels weren't checked. Cells half as long again moved five narrowings by 0.02 eV (14%) on average, and more than doubled 3C-SiC's, which is polar.", "HSE06": {"perfect_gap_eV": 2.142, "narrowing_eV": -0.055, "last_filled_level": {"shift_eV": 0.015, "share_near_a_fault": 0.37, "k_in_the_plane": [0.0, 0.0]}, "first_empty_level": {"shift_eV": 0.07, "share_near_a_fault": 0.07, "k_in_the_plane": [0.5, 0.0]}}, "r2SCAN": {"perfect_gap_eV": 1.634, "narrowing_eV": -0.055, "last_filled_level": {"shift_eV": 0.013, "share_near_a_fault": 0.36, "k_in_the_plane": [0.0, 0.0]}, "first_empty_level": {"shift_eV": 0.068, "share_near_a_fault": 0.07, "k_in_the_plane": [0.5, 0.0]}}, "TASK": {"perfect_gap_eV": 1.905, "narrowing_eV": -0.057, "last_filled_level": {"shift_eV": 0.014, "share_near_a_fault": 0.35, "k_in_the_plane": [0.0, 0.0]}, "first_empty_level": {"shift_eV": 0.071, "share_near_a_fault": 0.07, "k_in_the_plane": [0.5, 0.0]}}, "agreement_on_the_narrowing": "The methods agree on the sign. They span 0.002, or 4% of their mean size."}, "rise_in_an_electron's_potential_energy_across_the_fault_towards_the_cation_face_eV": {"r2SCAN": 0.091, "HSE06": 0.094, "PBEsol": 0.087, "LDA": 0.087}, "at_the_fault_r2SCAN": {"energy_for_each_cell_of_the_plane_meV": -7.2, "area_of_that_cell_ang2": 8.22, "on_the_coarser_mesh_mJ_per_m2": -14.1, "expansion_along_the_normal_ang": 0.007, "layers_by_cubic_or_hexagonal_stacking": "ccccccchccccccccccccchcccccc", "nearest_inequivalent_atoms": [{"element": "C", "height_ang": -4.22, "stacking": "cubic", "neighbours_ang": "3 Si at 1.896, 1 Si at 1.934", "bader_charge_e": -2.86}, {"element": "Si", "height_ang": -3.56, "stacking": "cubic", "neighbours_ang": "3 C at 1.896, 1 C at 1.933", "bader_charge_e": 2.86}, {"element": "C", "height_ang": -1.63, "stacking": "cubic", "neighbours_ang": "3 Si at 1.897, 1 Si at 1.933", "bader_charge_e": -2.86}, {"element": "Si", "height_ang": -0.97, "stacking": "hexagonal", "neighbours_ang": "3 C at 1.897, 1 C at 1.939", "bader_charge_e": 2.85}, {"element": "C", "height_ang": 0.97, "stacking": "hexagonal", "neighbours_ang": "3 Si at 1.896, 1 Si at 1.939", "bader_charge_e": -2.85}, {"element": "Si", "height_ang": 1.63, "stacking": "cubic", "neighbours_ang": "3 C at 1.896, 1 C at 1.933", "bader_charge_e": 2.86}, {"element": "C", "height_ang": 3.56, "stacking": "cubic", "neighbours_ang": "3 Si at 1.896, 1 Si at 1.933", "bader_charge_e": -2.86}, {"element": "Si", "height_ang": 4.22, "stacking": "cubic", "neighbours_ang": "3 C at 1.896, 1 C at 1.934", "bader_charge_e": 2.85}]}, "perfect_crystal_r2SCAN": {"space_group": "F-43m (216)", "unstrained_cell_to_which_the_indices_refer": {"a_ang": 4.356, "b_ang": 4.356, "c_ang": 4.356, "alpha": 90.0, "beta": 90.0, "gamma": 90.0}, "bulk_modulus_at_fixed_shape_and_sites_GPa": 227, "unstrained_gap_eV": 1.72, "stress_xx_yy_zz_GPa_tension_positive": [1.3, 1.3, 15.9], "atoms": [{"element": "C", "neighbours_ang": "3 Si at 1.896, 1 Si at 1.933", "bader_charge_e": -2.85}, {"element": "Si", "neighbours_ang": "3 C at 1.896, 1 C at 1.933", "bader_charge_e": 2.85}]}, "structure_r2SCAN": {"space_group": "P6_3mc (186)", "cell_ang": [[3.08, 0.0, 0.0], [1.54, 2.668, 0.0], [0.0, 0.0, 72.552]], "atoms_ang": ["Si 0.000 0.000 -0.007", "C 0.000 0.000 1.927", "Si 3.080 1.779 2.584", "C 3.080 1.779 4.517", "Si 1.540 0.889 5.174", "C 1.540 0.889 7.108", "Si 0.000 0.000 7.765", "C 0.000 0.000 9.699", "Si 3.080 1.779 10.356", "C 3.080 1.779 12.289", "Si 1.540 0.889 12.946", "C 1.540 0.889 14.880", "Si 0.000 0.000 15.537", "C 0.000 0.000 17.470", "Si 3.080 1.779 18.130", "C 3.080 1.779 20.070", "Si 0.000 0.000 20.725", "C 0.000 0.000 22.658", "Si 1.540 0.889 23.316", "C 1.540 0.889 25.249", "Si 3.080 1.779 25.906", "C 3.080 1.779 27.840", "Si 0.000 0.000 28.497", "C 0.000 0.000 30.430", "Si 1.540 0.889 31.088", "C 1.540 0.889 33.021", "Si 3.080 1.779 33.678", "C 3.080 1.779 35.612", "Si 0.000 0.000 36.269", "C 0.000 0.000 38.202", "Si 1.540 0.889 38.860", "C 1.540 0.889 40.793", "Si 3.080 1.779 41.450", "C 3.080 1.779 43.384", "Si 0.000 0.000 44.041", "C 0.000 0.000 45.974", "Si 1.540 0.889 46.632", "C 1.540 0.889 48.565", "Si 3.080 1.779 49.222", "C 3.080 1.779 51.156", "Si 0.000 0.000 51.813", "C 0.000 0.000 53.746", "Si 1.540 0.889 54.406", "C 1.540 0.889 56.345", "Si 0.000 0.000 57.001", "C 0.000 0.000 58.934", "Si 3.080 1.779 59.591", "C 3.080 1.779 61.525", "Si 1.540 0.889 62.182", "C 1.540 0.889 64.116", "Si 0.000 0.000 64.773", "C 0.000 0.000 66.706", "Si 3.080 1.779 67.363", "C 3.080 1.779 69.297", "Si 1.540 0.889 69.954", "C 1.540 0.889 71.888"]}, "run_times": ["r²SCAN relaxation of the perfect crystal, in the DFT code (2 atoms): 8 s on 8 vCPUs (AMD EPYC).", "r²SCAN relaxation of a fault, with single points of it and of the perfect crystal, in the DFT code (56 atoms): 417 s on 16 vCPUs (Intel Xeon).", "HSE06 single points on r²SCAN's structures, in the DFT code (56 atoms): 744 s on 16 vCPUs (AMD EPYC).", "PBEsol search for the perfect crystal's volume, in the DFT code (2 atoms): 3 s on 8 vCPUs (AMD EPYC).", "PBEsol single points on r²SCAN's structures, in the DFT code (56 atoms): 179 s on 16 vCPUs (Intel Xeon).", "LDA search for the perfect crystal's volume, in the DFT code (2 atoms): 4 s on 8 vCPUs (AMD EPYC).", "LDA single points on r²SCAN's structures, in the DFT code (56 atoms): 172 s on 16 vCPUs (Intel Xeon).", "TASK single points on r²SCAN's structures, in the DFT code (56 atoms): 571 s on 16 vCPUs (Intel Xeon)."]}